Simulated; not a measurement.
{"formula": "LiOH", "space_group": "P4/nmm", "property": "spin–orbit splittings at the band edges", "method": {"name": "r²SCAN with spin–orbit coupling", "program": "dft", "known_error": "In our tests on 11 semiconductors with no atom heavier than tellurium, r²SCAN's split-off energies were typically 5% under the measured ones (in Carrier and Wei, arXiv:cond-mat/0403409), while its gaps are usually too narrow, and its spin splittings have had only one test against measurement (Sakano et al., arXiv:1205.3005)."}, "notes": ["The bands, and so the gap, were made self-consistent with spin–orbit coupling, with no atom moved.", "The crystal has an inversion, which with time reversal keeps every level twofold, so no band's spins are split.", "The remaining notes are on the crystal's structure and ground state.", "A real form can lie above another if it is made at high pressure or temperature. DFT can also misrank two forms, as r²SCAN puts rutile above anatase, and hcp Co above bcc.", "The gap in r²SCAN+rVV10 is typically 20 to 30% too narrow, by our tests."], "values": {"r²SCAN_gap_without_the_coupling_eV": 4.97, "r²SCAN_gap_with_the_coupling_eV": 4.96, "valence_top_at": "Γ", "conduction_bottom_at": "Γ", "valence_spin_splitting_meV": 0, "valence_spin_splitting_coefficient_α_eV_Å": 0, "conduction_spin_splitting_meV": 0, "conduction_spin_splitting_coefficient_α_eV_Å": 0}, "structure": {"origin_choice": 2, "cell": {"a": 3.497, "c": 4.17}, "sites": [["Li", "2a", 0.75, 0.25, 0], ["O", "2c", 0.25, 0.25, 0.2028], ["H", "2c", 0.25, 0.25, 0.4332]], "relaxed_in": "r²SCAN+rVV10", "starting_structure": "a measured one from the Crystallography Open Database"}, "ground_state": {"method": "r²SCAN+rVV10", "program": "dft", "energy_above_hull_meV_per_atom": 7, "magnetic_order": "none"}, "notes_on_the_results": {"notes": ["Without the coupling, neither edge is a threefold level that lies clear of the other bands, so no split-off energy is given.", "The remaining notes are on the crystal's structure and ground state.", "Its volume ends 6% smaller than in the measured structure from which it began. The calculation leaves out thermal and zero-point expansion.", "The crystal lies 7 meV per atom above another structure of this formula, one from our own calculations in space group P4_2/mbc."]}, "run_times": {"this_property": ["r²SCAN single point, 2 runs (6 atoms): 5 s (192 k-points) and 5 s (720 k-points) on 4 vCPUs (AMD EPYC).", "r²SCAN single point with band energies, 2 runs (6 atoms, 192 k-points): 4 s (bands at 3 k-points) and 5 s (bands at 123 k-points) on 4 vCPUs (AMD EPYC).", "r²SCAN+SOC single point with band energies (6 atoms, 192 k-points, with a search for the band edges over many further k-points): 6 s on 4 vCPUs (AMD EPYC).", "Together these used 1.7 vCPU-minutes."]}}